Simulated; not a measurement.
{"formula": "Ca3Pd7Ga4", "space_group": "C2/m", "property": "optical response and colour of a metal", "method": {"name": "r²SCAN", "program": "dft", "known_error": "In our tests on 21 metals, its reflectance near 633 nm missed the measured one by 4 percentage points in the median, but by 19 to 28 in copper, TiN and AuAl₂, and in an earlier test by 38 in VN."}, "notes": ["The spectrum is that of independent particles, without local fields or spin–orbit coupling. The free electrons' damping isn't calculated, but taken as 0.1 eV. The transitions between bands are smeared by 0.1 eV, and their lifetimes, which would smooth peaks and dips, are left out.", "A reflectance is a flat surface's at normal incidence, and the colour is that of its mirror reflection in daylight. They and ε are means over polarisations. The film is free-standing and has that mean ε, and the sunlight is AM1.5G. The sphere is far smaller than the wavelength, and a value for a range is a mean over photon energy.", "The lowest plasmon is taken as the first energy at which ε₁ rises through zero with an ε₂ under 2, or under 5 if that zero is sharp. The strongest peak of energy loss can lie far higher. Over 8 eV ε₁ often grazes zero, so the plasmon can be many eV wide, and another zero could have counted. Its energy hasn't been tested against measurement."], "structure": {"cell": {"a": 15.701, "b": 4.136, "c": 9.505, "beta": 125.66}, "sites": [["Ca", "2a", 0, 0, 0], ["Ca", "4i", 0.3291, 0, 0.3321], ["Pd", "2c", 0, 0, 0.5], ["Pd", "4i", 0.1611, 0, 0.4229], ["Pd", "4i", 0.3076, 0, 0.9617], ["Pd", "4i", 0.4931, 0, 0.7199], ["Ga", "4i", 0.112, 0, 0.8353], ["Ga", "4i", 0.3342, 0, 0.7227]], "relaxed_in": "r²SCAN", "starting_structure": "a calculated one from the Alexandria database"}, "values": {"unscreened_plasma_energy_of_free_electrons_eV": 3.19, "least_unscreened_plasma_energy_over_polarisations_eV": 2.45, "polarisation_of_plasmon_and_onset": "in the direction in which the crystal conducts best", "lowest_plasmon_eV": 11.41, "interband_onset_eV": null, "reflectance_percent": {"450 nm": 53, "550 nm": 56, "633 nm": 59, "650 nm": 60}, "permittivity_at_633_nm": {"ε1": -6.2, "ε2": 16}, "interband_ε2": {"0.5 eV": 91, "0.75 eV": 60, "1 eV": 42, "1.25 eV": 30, "1.5 eV": 22, "2 eV": 15, "3 eV": 9.4, "5 eV": 4.5}, "plasmonic_quality_−ε1/ε2_at_633_nm": 0.39, "colour_CIELAB": {"L*": 80, "a*": 1, "b*": 4, "C*": 4}, "sunlight_absorbed_by_an_opaque_piece_percent": 37, "daylight_through_a_10_nm_film_percent": 30, "width_of_hyperbolic_range_eV": 0.0, "absorption_of_a_small_sphere_in_water_um2_per_um3": {"400 to 700 nm": 22, "700 to 1350 nm": 5.0}, "mean_interband_ε2_from_800_to_2500_nm": 45}, "ground_state": {"method": "r²SCAN", "program": "dft", "energy_above_hull_meV_per_atom": 37, "magnetic_order": "none"}, "notes_on_the_results": {"notes": ["The free electrons' plasma energy is 3.19 eV (4.0 along b, 2.9 nearly perpendicular to the bc plane and 2.5 at 7° from c). The plasmon is given for light polarised in the direction in which the crystal conducts best. That polarisation's ε₁ first rises through zero at 6.79 eV, but with an ε₂ of 2.7 that is too damped to count as a plasmon. With such a loss a zero counts only if its width is under a fifth of its energy, and this one's width is 3.87 eV. The lowest zero that is sharp, or has little loss, is the plasmon at 11.41 eV.", "For light polarised in the direction in which the crystal conducts best, the ε₂ of the transitions between bands is already over 1 at 0.3 eV, the lowest energy that is looked at, so no onset is given. A clear window, in which it stays under 1 just above the plasmon, is looked for only where the plasmon lies under 5 eV.", "At 633 nm, depending on the polarisation, the reflectance runs from 57 to 63%, a contrast of 6 points.", "The absorption of a small sphere of it in water has no strong, clear peak between 0.5 and 5 eV, but rises to 98 μm² per μm³ by 5 eV. The sphere's plasmon needs ε₁ near −3.5 and a small ε₂.", "From 6.17 eV to 6.80 eV, ε₁ is negative for one polarisation and positive for another, and that is the widest of several such stretches. But to count as hyperbolic it has to be larger in size than ε₂ in both, and no such range is 0.05 eV wide. Within that stretch it comes nearest at 6.48 eV, where ε is −0.20 + 2.9i along b and 0.21 + 3.4i at 3° from c."]}, "run_times": {"this_property": ["r²SCAN single point with independent-particle optics (14 atoms, 288 k-points, 230 bands, k·p interpolation between the k-points): 93 s on 16 vCPUs (AMD EPYC)."]}}